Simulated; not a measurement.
{"formula": "HfCo2Cu", "space_group": "P4/mmm", "property": "magnetic ground state among collinear orders", "method": {"name": "r²SCAN", "program": "dft", "known_error": "On metals of V to Ni other than oxides and halides in our tests, it told rightly whether a magnet has a net moment or is an antiferromagnet in 82 of 96, made strong magnets' net moments 14% too large on average, and gave moments to 13 of 22 that have no magnetic order. Its competing phases and elements may have used any of our builds. Put on one zero, their energies agreed within 0.13 meV per atom in nine of ten, but about one magnetic run in fifty ended in another state."}, "notes": ["The moments are spins alone, and a site's is that within a sphere whose radius is about 0.4 of its atom's shortest bond.", "The values with spin–orbit coupling rest on a further run, with no atom moved and the spins started along c. All the others leave it out.", "Moments that are too large can reverse the polarisation's sign, as they do in iron.", "r²SCAN puts the magnetic metals Cr, Fe and Co too low in energy beside many of their compounds, so one that has been made can seem unstable, most of all where that element is among its competing phases.", "In our tests r²SCAN made most magnetic metals' net moments too large, a few by over half. A weak moment can be several times too large, and even a large one may not be real."], "caution": "Some of these results are doubtful; see the notes after them.", "values": {"magnetic_order": "ferromagnetic", "kind_of_order_is_decided_in_this_method": true, "net_moment_μB_per_formula_unit": 0.85, "magnetisation_T": 0.19, "site_moments_μB": {"Hf": -0.19, "Co": 0.73, "Cu": -0.04}, "spin_polarisation_at_fermi_level_percent": -86, "with_spin_orbit": {"sizes_of_spin_moments_μB": {"Hf": 0.19, "Co": 0.73}, "net_spin_moment_μB_per_formula_unit": 0.86}, "without_it_on_the_same_k_points": {"sizes_of_spin_moments_μB": {"Hf": 0.19, "Co": 0.72}, "net_spin_moment_μB_per_formula_unit": 0.85}, "list_of_orders": [{"order": "parallel spins", "energy_meV_per_magnetic_atom": 0}, {"order": "spins opposed in none of the Co–Co pairs at 2.70 Å, half at 3.51 Å and none at 3.82 Å (0.9 μB on Co)", "energy_meV_per_magnetic_atom": 9.6}, {"order": "spins opposed in none of the Co–Co pairs at 2.70 Å, all at 3.51 Å and none at 3.82 Å (0.9 μB on Co)", "energy_meV_per_magnetic_atom": 36}, {"order": "spins opposed in half of the Co–Co pairs at 2.70 Å, none at 3.51 Å and half at 3.82 Å", "energy_meV_per_magnetic_atom": 46}, {"order": "spins opposed in all of the Co–Co pairs at 2.70 Å, none at 3.51 Å and none at 3.82 Å (0.5 μB on Co)", "energy_meV_per_magnetic_atom": 78}]}, "structure": {"cell": {"a": 3.824, "c": 3.508}, "sites": [["Hf", "1a", 0, 0, 0], ["Co", "2e", 0, 0.5, 0.5], ["Cu", "1c", 0.5, 0.5, 0]], "relaxed_in": "r²SCAN", "starting_structure": "a calculated one from the Alexandria database"}, "ground_state": {"method": "r²SCAN", "program": "dft", "energy_above_hull_meV_per_atom": 159}, "notes_on_the_results": {"notes": ["By their coarse meshes of k-points, the list's energies can be several meV off.", "The polarisation is averaged over about 0.1 eV, and is negative since it favours the minority spin.", "This is the lowest state found from 11 collinear starts. The list's distances and energies, per Co, are from rougher runs with fewer k-points, on the structure relaxed from parallel spins. With the two compared states relaxed and with the full k-points, the best other state lies 8.9 meV per Co higher. The best other state turns over less often than the simplest orders do, as with two layers up and two down, or unevenly, as with one spin in four. Against parallel spins, the lowest of the simplest lies at +35 meV per Co with the full k-points. The list leaves out further states, from +49 up."]}}